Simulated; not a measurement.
{"formula": "Be4TeO7", "space_group": "F-43m", "property": "Seebeck coefficient against doping and temperature", "of": {"carriers": "electrons"}, "method": {"name": "Boltzmann equation at a constant relaxation time, on HSE06's bands with spin–orbit coupling, as our own script fitted them to its levels and r²SCAN's", "program": "The DFT code and BoltzTraP2 26.3.1", "known_error": "In our only tests with gaps over 1 eV in r²SCAN, on three oxides and TiCoSb, whose gaps reach 2.2 eV, it fell short of all 14 measured coefficients, typically by a third."}, "notes": ["BoltzTraP2 interpolated the bands from 48 k-points that symmetry leaves distinct, and misses further points near the edges by about 1 meV.", "Each mass is that of one parabolic band with as many electrons and the same conductivity or Seebeck coefficient.", "While one sign of carrier conducts, the coefficient depends on how the relaxation time changes with energy, and not on its length. The second set of values has scattering in proportion to the density of states, which in doped crystals missed measurements by more, nearly always falling short, and sometimes had the wrong sign.", "The highest power factor is sought among the dopings of 10¹⁷ to 10²¹ per cm³ that give the coefficient the carriers' own sign, and leave the Fermi level within 0.5 eV of the gap.", "Doping only moves the Fermi level in the static crystal's bands, which is crude at 10²¹ per cm³. Phonon drag and polarons are left out, and whether the crystal can be so doped or so heated isn't calculated.", "The remaining notes are on the crystal's structure and ground state.", "The gap in r²SCAN is typically 20 to 30% too narrow, by our tests."], "caution": "Some of these results are doubtful; see the notes after them.", "structure": {"cell": {"a": 7.581}, "sites": [["Be", "16e", 0.373, 0.373, 0.373], ["Te", "4a", 0, 0, 0], ["O", "4c", 0.25, 0.25, 0.25], ["O", "24f", 0.2533, 0, 0]], "relaxed_in": "r²SCAN", "starting_structure": "a measured one from the Crystallography Open Database"}, "values": {"net_doping_per_cm3": [1e+18, 1e+19, 1e+20, 1e+21], "seebeck_coefficient_microvolt_per_K": {"300 K": [-353, -168, -48, null], "600 K": [-443, -250, -91, null], "900 K": [-496, -301, -127, null]}, "seebeck_coefficient_with_scattering_by_density_of_states_microvolt_per_K": {"300 K": [-305, -129, -29, null], "600 K": [-394, -204, -59, null], "900 K": [-446, -252, -88, null]}, "conductivity_over_relaxation_time_1e18_per_ohm_m_s": {"300 K": [0.083, 0.82, 7.7, null], "600 K": [0.081, 0.8, 7.6, null], "900 K": [0.078, 0.78, 7.5, null]}, "fermi_level_above_the_conduction_band_bottom_eV": {"300 K": [-0.04, 0.04, 0.22, null], "600 K": [-0.14, 0.0, 0.21, null], "900 K": [-0.25, -0.06, 0.2, null]}, "conductivity_mass_in_electron_masses": {"300 K": [0.34, 0.34, 0.37, null], "600 K": [0.35, 0.35, 0.37, null], "900 K": [0.36, 0.36, 0.38, null]}, "seebeck_mass_in_electron_masses": {"300 K": [0.33, 0.34, 0.34, null], "600 K": [0.34, 0.34, 0.35, null], "900 K": [0.34, 0.34, 0.35, null]}, "highest_power_factor_over_relaxation_time_1e10_W_per_m_K2_s": {"300 K": 2.4, "600 K": 6.7, "900 K": 12}, "doping_at_that_power_factor_per_cm3": {"300 K": 2e+19, "600 K": 5e+19, "900 K": 9e+19}, "seebeck_coefficient_at_that_power_factor_microvolt_per_K": {"300 K": -129, "600 K": -131, "900 K": -134}, "gap_of_these_bands_eV": 3.53}, "ground_state": {"method": "r²SCAN", "program": "dft", "energy_above_hull_meV_per_atom": 0, "magnetic_order": "none"}, "notes_on_the_results": {"notes": ["The bands are r²SCAN's, corrected by a fit to HSE06's own levels at 46 k-points. Near the edges the fit misses a point that is left out of it by about 1 meV, on average.", "The bands have a gap of 3.53 eV, against a gap of 2.39 eV in r²SCAN with spin–orbit coupling.", "Within 0.3 eV of their bottom, the conduction bands have minima at Γ (one valley).", "A null Seebeck coefficient at one doping is where the Fermi level would lie over 0.5 eV beyond the gap, which wasn't calculated."]}, "run_times": {"this_property": ["r²SCAN+SOC single point with band energies, 2 runs (12 atoms, 5×5×5 k-mesh): 5 s (bands at 20 k-points) and 9 s (bands at 46 k-points) on 16 vCPUs (AMD EPYC).", "r²SCAN+SOC single point with band energies, 2 runs (12 atoms, 5×5×5 k-mesh): 12 s (bands at 10 k-points) and 12 s (bands at 8 k-points) on 4 vCPUs (AMD EPYC).", "Gaussian-process model of a hybrid's correction to the bands, 3 runs: 1 to 2 s each on 4 vCPUs (AMD EPYC), summing to 4 s.", "HSE06+SOC single point with band energies, 2 runs (12 atoms, 4×4×4 k-mesh, light settings): 48 s (bands at 17 k-points) and 54 s (bands at 21 k-points) on 16 vCPUs (AMD EPYC).", "BoltzTraP2, band interpolation and Boltzmann transport (12 atoms, 14 bands, 48 irreducible k-points): 12 s on 4 vCPUs (AMD EPYC).", "BoltzTraP2, band interpolation and search for valleys (12 atoms, 14 bands, 48 irreducible k-points): 4 s on 4 vCPUs (AMD EPYC).", "Together these used 34 vCPU-minutes."]}}